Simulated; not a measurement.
{"formula": "BaMg2PtAl", "space_group": "P4/mmm", "property": "optical response and colour of a metal", "method": {"name": "r²SCAN", "program": "dft", "known_error": "In our tests on 21 metals, its reflectance near 633 nm missed the measured one by 4 percentage points in the median, but by 19 to 28 in copper, TiN and AuAl₂, and in an earlier test by 38 in VN."}, "notes": ["The spectrum is that of independent particles, without local fields or spin–orbit coupling. The free electrons' damping isn't calculated, but taken as 0.1 eV. The transitions between bands are smeared by 0.1 eV, and their lifetimes, which would smooth peaks and dips, are left out.", "A reflectance is a flat surface's at normal incidence, and the colour is that of its mirror reflection in daylight. They and ε are means over polarisations. The film is free-standing and has that mean ε, and the sunlight is AM1.5G. The sphere is far smaller than the wavelength, and a value for a range is a mean over photon energy.", "These are the figures of the magnetic order that is given, and can change much with that order. The plasma energy and colour can be far off if the moments are false.", "The lowest plasmon is taken as the first energy at which ε₁ rises through zero with an ε₂ under 2, or under 5 if that zero is sharp. The strongest peak of energy loss can lie far higher. Over 8 eV ε₁ often grazes zero, so the plasmon can be many eV wide, and another zero could have counted. Its energy hasn't been tested against measurement.", "The remaining notes are on the crystal's structure and ground state.", "r²SCAN can give a metal moments that are too large, or that the real one lacks, and can choose the wrong order."], "values": {"unscreened_plasma_energy_of_free_electrons_eV": 2.36, "polarisation_of_plasmon_and_onset": "none, as they are those of the mean ε", "lowest_plasmon_eV": 10.43, "interband_onset_eV": null, "reflectance_percent": {"450 nm": 49, "550 nm": 49, "633 nm": 47, "650 nm": 47}, "permittivity_at_633_nm": {"ε1": 7.2, "ε2": 18}, "interband_ε2": {"0.5 eV": 15, "0.75 eV": 11, "1 eV": 15, "1.25 eV": 15, "1.5 eV": 16, "2 eV": 18, "3 eV": 15, "5 eV": 4.2}, "colour_CIELAB": {"L*": 75, "a*": -1, "b*": -1, "C*": 1}, "sunlight_absorbed_by_an_opaque_piece_percent": 53, "daylight_through_a_10_nm_film_percent": 24, "width_of_hyperbolic_range_eV": 0.0, "absorption_of_a_small_sphere_in_water_um2_per_um3": {"400 to 700 nm": 14, "700 to 1350 nm": 4.7}, "mean_interband_ε2_from_800_to_2500_nm": 14}, "structure": {"cell": {"a": 5.134, "c": 4.855}, "sites": [["Ba", "1a", 0, 0, 0], ["Mg", "2e", 0, 0.5, 0.5], ["Pt", "1d", 0.5, 0.5, 0.5], ["Al", "1c", 0.5, 0.5, 0]], "relaxed_in": "r²SCAN", "starting_structure": "a calculated one from the Alexandria database"}, "ground_state": {"method": "r²SCAN", "program": "dft", "energy_above_hull_meV_per_atom": 52, "magnetic_order": "ferromagnetic"}, "notes_on_the_results": {"notes": ["The free electrons' plasma energy is 2.36 eV (2.3 across c and 2.4 along c). The mean ε₁ first rises through zero at 0.57 eV, but with an ε₂ of 16 that is too damped to count as a plasmon. The lowest zero that is sharp, or has little loss, is the plasmon at 10.43 eV.", "Up to 8 eV, the mean ε₂ of the transitions between bands has a local peak of 18 at 1.9 eV. It is already over 1 at 0.3 eV, the lowest energy that is looked at, so no onset is given. A clear window, in which it stays under 1 just above the plasmon, is looked for only where the plasmon lies under 5 eV.", "At 633 nm, depending on the polarisation, it reflects 44% across c and 54% along c, a contrast of 10 points.", "The absorption of a small sphere of it in water has no strong, clear peak between 0.5 and 5 eV, but rises to 121 μm² per μm³ by 5 eV. The sphere's plasmon needs ε₁ near −3.5 and a small ε₂.", "From 2.40 eV to 2.58 eV, ε₁ is negative for one polarisation and positive for another, and that is the widest of several such stretches. But to count as hyperbolic it has to be larger in size than ε₂ in both, and no such range is 0.05 eV wide. Within that stretch it comes nearest at 2.48 eV, where ε is 2.7 + 16i across c and −0.47 + 19i along c."]}, "run_times": {"this_property": ["r²SCAN single point with independent-particle optics (5 atoms, 768 k-points, 384-point k-mesh for the optics, 73 bands, k·p interpolation between the k-points, spin-polarised): 79 s on 4 vCPUs (AMD EPYC)."]}}